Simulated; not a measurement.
{"formula": "ScPtP", "space_group": "P2_1/m", "property": "electric field gradients and quadrupole couplings", "method": {"name": "r²SCAN", "program": "dft", "known_error": "In our tests on 74 crystals, 83 quadrupole couplings of various elements lay typically 10% from the measured ones, and within 25% four times in five, though small ones can be far off."}, "notes": ["The gradients are for atoms at rest. Vzz is the tensor's principal value of largest size. A coupling is the size of eQVzz/h, for the isotope's tabulated quadrupole moment Q (Stone, IAEA, INDC(NDS)-0833, 2021). A site's number counts its element's sites in the structure's order.", "Spin–orbit coupling is left out, which can move the gradients at and beside Pt. In our tests it moved some heavy elements' by next to nothing, and Bi's in Bi₂Se₃ by over half."], "caution": "Some of these results are doubtful; see the notes after them.", "values": {"sites": {"Sc1": {"Vzz_1e21_V_per_m2": -1.73, "asymmetry": 0.37, "Vzz_axis": "at 26° to its shortest bond (to P)", "isotope": "45Sc", "quadrupole_coupling_size_MHz": 9.21, "highest_NQR_line_MHz": 1.95}, "Sc2": {"Vzz_1e21_V_per_m2": 0.72, "asymmetry": 0.3, "Vzz_axis": "at 76° to its shortest bond (to P)", "isotope": "45Sc", "quadrupole_coupling_size_MHz": 3.84, "highest_NQR_line_MHz": 0.815}, "Sc3": {"Vzz_1e21_V_per_m2": -1.24, "asymmetry": 0.72, "Vzz_axis": "towards a neighbouring P", "isotope": "45Sc", "quadrupole_coupling_size_MHz": 6.59, "highest_NQR_line_MHz": 1.33}, "Pt1": {"Vzz_1e21_V_per_m2": null}, "Pt2": {"Vzz_1e21_V_per_m2": null}, "Pt3": {"Vzz_1e21_V_per_m2": null}, "P1": {"Vzz_1e21_V_per_m2": -5.88, "asymmetry": 0.56}, "P2": {"Vzz_1e21_V_per_m2": -5.23, "asymmetry": 0.17}, "P3": {"Vzz_1e21_V_per_m2": 5.21, "asymmetry": 0.68}}}, "structure": {"cell": {"a": 6.542, "b": 3.876, "c": 11.172, "beta": 90.2}, "sites": [["Sc", "2e", 0.0305, 0.25, 0.2105], ["Sc", "2e", 0.5325, 0.25, 0.1192], ["Sc", "2e", 0.6562, 0.25, 0.4194], ["Pt", "2e", 0.0126, 0.25, 0.595], ["Pt", "2e", 0.1553, 0.25, 0.9573], ["Pt", "2e", 0.6257, 0.25, 0.7079], ["P", "2e", 0.251, 0.25, 0.4177], ["P", "2e", 0.2646, 0.25, 0.7509], ["P", "2e", 0.7501, 0.25, 0.9153]], "relaxed_in": "r²SCAN", "starting_structure": "a calculated one from the Alexandria database"}, "ground_state": {"method": "r²SCAN", "program": "dft", "energy_above_hull_meV_per_atom": 8, "magnetic_order": "none"}, "notes_on_the_results": {"notes": ["In 10²¹ V/m², Vzz comes out as −5.8 (asymmetry 0.81) at Pt1, +9.39 (asymmetry 0.45) at Pt2 and −4.08 (asymmetry 0.73) at Pt3. That isn't given as a value, since it's what is left of large parts that cancel, on which our codes have disagreed.", "At P1, P2 and P3, a coarser mesh of k-points may change the gradient by up to a quarter, or by 0.04 × 10²¹ V/m² where it is small.", "Where the asymmetry is near 1, Vzz's sign and axis say little.", "The remaining notes are on the crystal's structure and ground state.", "The crystal lies 8 meV per atom above another structure of this formula, one from the Materials Project in space group Pnma."]}, "run_times": {"this_property": ["r²SCAN single point with electric field gradients, 2 runs (18 atoms): 17 s (324 k-points) and 25 s (672 k-points) on 16 vCPUs (AMD EPYC)."]}}